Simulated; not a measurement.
{"formula": "LaRu3Si2", "space_group": "P6/mmm", "property": "surface energy and work function", "of": {"face": "(1 0 -1 0)", "termination": "half a plane of LaRu, with Si at 1.71 Å beneath it as cut"}, "method": {"name": "r²SCAN on a slab", "program": "dft", "known_error": "In our r²SCAN tests, work functions were 0.2 eV too low on average and up to 0.7 (37 faces of 16 crystals), and five elements' mean surface energies within 21% of measurement; compounds' are untested."}, "notes": ["The surface stress is rough: in our test on one face of a metal, it went from 0.8 to 1.9 N/m with the mesh and the thickness.", "The cut leaves half of one plane on each side, and a face that ends in a whole plane can have very different values.", "The slab is bare and stoichiometric. A learned potential (PET-OMat) chose its cut and starting positions, from which r²SCAN relaxed it. A reconstruction may have been missed, and no other thickness was tried."], "values": {"surface_energy_J_per_m2": 2.15, "work_function_eV": 2.79, "tensile_surface_stress_averaged_over_directions_N_per_m": 2.0, "outer_atoms_move_out_from_slab_middle_A": {"La": -0.47, "Ru": -0.08}}, "structure": {"cell": {"a": 5.936, "c": 3.277}, "sites": [["La", "1a", 0, 0, 0], ["Ru", "3g", 0.5, 0, 0.5], ["Si", "2c", "1/3", "2/3", 0]], "relaxed_in": "r²SCAN", "starting_structure": "a calculated one from the Materials Project", "slab": {"atoms": 36, "thickness_A": 15.4, "surface_cell": {"a": 5.94, "b": 6.55, "gamma": 90.0}}}, "ground_state": {"method": "r²SCAN", "program": "dft", "energy_above_hull_meV_per_atom": 94, "magnetic_order": "none"}, "notes_on_the_results": {"notes": ["The cut breaks 30.8 La–Ru (3.39 Å), 15.4 La–Si (3.43 Å), 10.3 Ru–Ru (2.97 Å), 10.3 Ru–Si (2.37 Å) and 5.1 La–La (3.28 Å) bonds per nm², for the two new faces together.", "Another cut of this face gives 2.2 J/m², as the mean of its two sides."]}, "run_times": {"this_property": ["The learned potential PET-OMat, first guess at the structure, which DFT may not use (6 atoms): 13 s on 4 vCPUs (AMD EPYC).", "The learned potential PET-OMat, screening and relaxations of candidate slabs, 3 runs (at most 112 atoms): from 49 s (1 face) to 4.8 min (11 faces) on 16 vCPUs (AMD EPYC), summing to 6.7 min.", "r²SCAN relaxation in a fixed cell, 7 runs (cell with vacuum): from 26 s (30 atoms, 49 k-points, 5 steps) to 2.9 min (60 atoms, 18 k-points, 11 steps) on 16 vCPUs (AMD EPYC), summing to 10 min.", "r²SCAN single point, 10 runs: from 20 s (12 atoms, 1,200 k-points) to 2.1 min (60 atoms, 60 k-points, cell with vacuum) on 16 vCPUs (AMD EPYC), summing to 9.4 min.", "r²SCAN single point, 3 runs (6 atoms): from 16 s (2,000 k-points) to 46 s (1,920 k-points) on 4 vCPUs (AMD EPYC), summing to 1.8 min.", "Together these used 7.1 vCPU-hours.", "These runs were for 7 cuts of its faces together."]}}